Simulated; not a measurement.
{"material": "amorphous Al₀.₉Sn₀.₁O₀.₉₄N₀.₄ on GaN", "family": "amorphous insulators on GaN and silicon carbide", "design": {"channel": "GaN", "host": "Al", "guest": "Sn", "share": 0.1, "nitrogen": 0.3}, "what": "one periodic stack of amorphous Al₀.₉Sn₀.₁O₀.₉₄N₀.₄ and GaN(0001), with two interfaces", "formula": "Al52Ga120Sn6H18N146O60", "method": "Quenched from the melt with the learned potential PET-MAD, and partly relaxed in r²SCAN with the channel's inner planes held. The barriers use this stack's line-up, HSE06 edges for the channel, and dielectric-dependent PBE0 edges for the vibrating glass. The channel is two mirrored halves, whose backs are capped with hydrogen and face each other across a gap.", "check_against_measurements": {"summary": "Barriers for holes were compared with 18 photoemission values from three groups, mostly of simple oxides on GaN. A change of insulator within one group's values was 0.63 eV off, against 1.03 eV for predicting no change, but among the metal oxides alone it was hardly better than predicting no change. Barriers for electrons failed the same check (1.6 eV off, no better than no change), and oxynitrides, the interface's own dipole and the other properties are unchecked.", "properties": {"barrier for holes": {"bar": "missed, with an error in a change of 0.63 eV, where 0.5 was allowed and predicting no change gives 1.03", "least_change_taken_as_resolved": "0.65 eV"}}, "failed": {"barrier for electrons": "an error in a change of 1.63 eV, against a bar of 0.50 and 1.60 for predicting no change"}}, "known_limit": "Against 12 measured cases on GaN and SiC, ten of this method's conduction edges were within about 0.8 eV, as often high as low. MgO's was about 3 eV too low, and that of an oxide of Al and Ti 1.5 eV too high. So a change in the barrier for electrons between insulators was no better than predicting none.", "caveats": ["By our own rule, a cell is partly crystallised if its cations' strongest Bragg peak is over half a perfect crystal's. Glassy ones have 0.15 to 0.4 of it, and some lie between.", "The hybrid's gaps of these glasses can miss those of real films by about 2 eV either way. Silica's is 9.9 eV against a measured 8.9 (Afanas'ev and Stesmans, 2000), and MgO's barriers on GaN are 2.3 eV for holes and 0.1 for electrons, against a measured 1.2 and 2.8 (Supardan and colleagues, 2019)."], "against_photoemission": "This very pair wasn't compared. In the check's Al₂O₃ on GaN, the insulator's conduction edge over the channel's valence edge is 0.13 eV above the median of 3 series of measurements (whose values span 0.8 eV), and the barrier for holes is within 0.1 eV of the median of 2 series of measurements (whose values span 0.8 eV). Nitrogen moves the valence edge, and this design may miss by another amount.", "quench_ps": 13.8, "partly_crystallised": false, "strongest_bragg_peak_of_the_cations": 0.246, "barriers_ev": {"electrons": 1.163, "holes": 0.078}, "r2scan_gap_at_one_k_point_ev": 0.095, "largest_force_left_ev_angstrom": 0.151, "structure_from_learned_potential": {"lattice_angstrom": [[9.567, 5.524, 0.0], [-9.567, 5.524, 0.0], [0.0, 0.0, 47.692]], "sites_fractional": [["Ga", 0.9965, 0.4938, 0.5876], ["Ga", 0.1631, 0.8252, 0.5894], ["Ga", 0.0005, 0.9987, 0.5887], ["Ga", 0.1639, 0.323, 0.5906], ["Ga", 0.3276, 0.6589, 0.5882], ["Ga", 0.3309, 0.1577, 0.5871], ["Ga", 0.4956, 0.4948, 0.5885], ["Ga", 0.6577, 0.8288, 0.5934], ["Ga", 0.4983, 0.9968, 0.5881], ["Ga", 0.666, 0.3306, 0.5873], ["Ga", 0.8323, 0.6667, 0.5846], ["Ga", 0.8318, 0.1638, 0.5895], ["N", 0.1619, 0.6596, 0.5745], ["N", 0.3301, 0.9905, 0.5743], ["N", 0.166, 0.1606, 0.5737], ["N", 0.329, 0.4919, 0.5753], ["N", 0.494, 0.828, 0.575], ["N", 0.4983, 0.3286, 0.5749], ["N", 0.6613, 0.666, 0.5753], ["N", 0.8289, 0.995, 0.577], ["N", 0.666, 0.1643, 0.5747], ["N", 0.8319, 0.4975, 0.5736], ["N", 0.0009, 0.8322, 0.574], ["N", 0.9986, 0.3269, 0.5754], ["Ga", 0.1664, 0.6663, 0.534], ["Ga", 0.3329, 0.9983, 0.5339], ["Ga", 0.1663, 0.1661, 0.5338], ["Ga", 0.3323, 0.4984, 0.5345], ["Ga", 0.4996, 0.8325, 0.5345], ["Ga", 0.4997, 0.3328, 0.534], ["Ga", 0.665, 0.6676, 0.5344], ["Ga", 0.8322, 0.9987, 0.5353], ["Ga", 0.6668, 0.1662, 0.534], ["Ga", 0.8336, 0.4995, 0.5333], ["Ga", 0.0015, 0.8344, 0.5337], ["Ga", 0.0002, 0.3319, 0.5345], ["N", 0.0, 0.5, 0.5204], ["N", 0.1667, 0.8333, 0.5204], ["N", 0.0, 0.0, 0.5204], ["N", 0.1667, 0.3333, 0.5204], ["N", 0.3333, 0.6667, 0.5204], ["N", 0.3333, 0.1667, 0.5204], ["N", 0.5, 0.5, 0.5204], ["N", 0.6667, 0.8333, 0.5204], ["N", 0.5, 0.0, 0.5204], ["N", 0.6667, 0.3333, 0.5204], ["N", 0.8333, 0.6667, 0.5204], ["N", 0.8333, 0.1667, 0.5204], ["Ga", 0.0, 0.5, 0.4794], ["Ga", 0.1667, 0.8333, 0.4794], ["Ga", 0.0, 0.0, 0.4794], ["Ga", 0.1667, 0.3333, 0.4794], ["Ga", 0.3333, 0.6667, 0.4794], ["Ga", 0.3333, 0.1667, 0.4794], ["Ga", 0.5, 0.5, 0.4794], ["Ga", 0.6667, 0.8333, 0.4794], ["Ga", 0.5, 0.0, 0.4794], ["Ga", 0.6667, 0.3333, 0.4794], ["Ga", 0.8333, 0.6667, 0.4794], ["Ga", 0.8333, 0.1667, 0.4794], ["N", 0.1667, 0.6667, 0.466], ["N", 0.3333, 1.0, 0.466], ["N", 0.1667, 0.1667, 0.466], ["N", 0.3333, 0.5, 0.466], ["N", 0.5, 0.8333, 0.466], ["N", 0.5, 0.3333, 0.466], ["N", 0.6667, 0.6667, 0.466], ["N", 0.8333, 1.0, 0.466], ["N", 0.6667, 0.1667, 0.466], ["N", 0.8333, 0.5, 0.466], ["N", 0.0, 0.8333, 0.466], ["N", 1.0, 0.3333, 0.466], ["Ga", 0.1667, 0.6667, 0.4249], ["Ga", 0.3333, 1.0, 0.4249], ["Ga", 0.1667, 0.1667, 0.4249], ["Ga", 0.3333, 0.5, 0.4249], ["Ga", 0.5, 0.8333, 0.4249], ["Ga", 0.5, 0.3333, 0.4249], ["Ga", 0.6667, 0.6667, 0.4249], ["Ga", 0.8333, 1.0, 0.4249], ["Ga", 0.6667, 0.1667, 0.4249], ["Ga", 0.8333, 0.5, 0.4249], ["Ga", 0.0, 0.8333, 0.4249], ["Ga", 1.0, 0.3333, 0.4249], ["N", 0.0, 0.5, 0.4115], ["N", 0.1667, 0.8333, 0.4115], ["N", 0.0, 0.0, 0.4115], ["N", 0.1667, 0.3333, 0.4115], ["N", 0.3333, 0.6667, 0.4115], ["N", 0.3333, 0.1667, 0.4115], ["N", 0.5, 0.5, 0.4115], ["N", 0.6667, 0.8333, 0.4115], ["N", 0.5, 0.0, 0.4115], ["N", 0.6667, 0.3333, 0.4115], ["N", 0.8333, 0.6667, 0.4115], ["N", 0.8333, 0.1667, 0.4115], ["Ga", 0.0, 0.5, 0.3705], ["Ga", 0.1667, 0.8333, 0.3705], ["Ga", 0.0, 0.0, 0.3705], ["Ga", 0.1667, 0.3333, 0.3705], ["Ga", 0.3333, 0.6667, 0.3705], ["Ga", 0.3333, 0.1667, 0.3705], ["Ga", 0.5, 0.5, 0.3705], ["Ga", 0.6667, 0.8333, 0.3705], ["Ga", 0.5, 0.0, 0.3705], ["Ga", 0.6667, 0.3333, 0.3705], ["Ga", 0.8333, 0.6667, 0.3705], ["Ga", 0.8333, 0.1667, 0.3705], ["N", 0.1667, 0.6667, 0.3571], ["N", 0.3333, 1.0, 0.3571], ["N", 0.1667, 0.1667, 0.3571], ["N", 0.3333, 0.5, 0.3571], ["N", 0.5, 0.8333, 0.3571], ["N", 0.5, 0.3333, 0.3571], ["N", 0.6667, 0.6667, 0.3571], ["N", 0.8333, 1.0, 0.3571], ["N", 0.6667, 0.1667, 0.3571], ["N", 0.8333, 0.5, 0.3571], ["N", 0.0, 0.8333, 0.3571], ["N", 1.0, 0.3333, 0.3571], ["H", 0.3333, 1.0, 0.3357], ["H", 0.1667, 0.1667, 0.3357], ["H", 0.3333, 0.5, 0.3357], ["H", 0.5, 0.8333, 0.3357], ["H", 0.6667, 0.6667, 0.3357], ["H", 0.6667, 0.1667, 0.3357], ["H", 0.8333, 0.5, 0.3357], ["H", 0.0, 0.8333, 0.3357], ["H", 1.0, 0.3333, 0.3357], ["Ga", 0.0034, 0.5075, 0.0001], ["Ga", 0.1738, 0.8379, 0.001], ["Ga", 0.0207, 0.0082, 0.9993], ["Ga", 0.1758, 0.3393, 0.0007], ["Ga", 0.3369, 0.6702, 0.0032], ["Ga", 0.3437, 0.1777, 0.0026], ["Ga", 0.5031, 0.505, 0.9999], ["Ga", 0.6756, 0.8415, 0.9982], ["Ga", 0.5064, 0.0062, 0.0073], ["Ga", 0.6756, 0.3406, 0.9971], ["Ga", 0.8391, 0.6733, 0.9985], ["Ga", 0.8474, 0.1713, 0.9957], ["N", 0.1714, 0.6718, 0.0144], ["N", 0.3385, 0.0054, 0.0146], ["N", 0.1768, 0.1744, 0.0153], ["N", 0.3383, 0.5055, 0.0149], ["N", 0.5081, 0.839, 0.0137], ["N", 0.5122, 0.3422, 0.0138], ["N", 0.6727, 0.6744, 0.0123], ["N", 0.845, 0.004, 0.0114], ["N", 0.6769, 0.1729, 0.0116], ["N", 0.8361, 0.5053, 0.0129], ["N", 0.0064, 0.835, 0.0134], ["N", 0.0056, 0.3401, 0.0124], ["Ga", 0.1663, 0.6667, 0.0551], ["Ga", 0.3322, 0.0003, 0.0558], ["Ga", 0.1671, 0.1673, 0.0553], ["Ga", 0.3337, 0.4994, 0.0552], ["Ga", 0.5017, 0.8325, 0.0555], ["Ga", 0.5026, 0.3353, 0.0545], ["Ga", 0.6678, 0.6677, 0.0537], ["Ga", 0.8351, 0.0008, 0.0532], ["Ga", 0.6712, 0.1708, 0.0543], ["Ga", 0.8334, 0.501, 0.0539], ["Ga", 0.9999, 0.8332, 0.0543], ["Ga", 0.0007, 0.3341, 0.0537], ["N", 0.0, 0.5, 0.0679], ["N", 0.1667, 0.8333, 0.0679], ["N", 0.0, 0.0, 0.0679], ["N", 0.1667, 0.3333, 0.0679], ["N", 0.3333, 0.6667, 0.0679], ["N", 0.3333, 0.1667, 0.0679], ["N", 0.5, 0.5, 0.0679], ["N", 0.6667, 0.8333, 0.0679], ["N", 0.5, 0.0, 0.0679], ["N", 0.6667, 0.3333, 0.0679], ["N", 0.8333, 0.6667, 0.0679], ["N", 0.8333, 0.1667, 0.0679], ["Ga", 0.0, 0.5, 0.1089], ["Ga", 0.1667, 0.8333, 0.1089], ["Ga", 0.0, 0.0, 0.1089], ["Ga", 0.1667, 0.3333, 0.1089], ["Ga", 0.3333, 0.6667, 0.1089], ["Ga", 0.3333, 0.1667, 0.1089], ["Ga", 0.5, 0.5, 0.1089], ["Ga", 0.6667, 0.8333, 0.1089], ["Ga", 0.5, 0.0, 0.1089], ["Ga", 0.6667, 0.3333, 0.1089], ["Ga", 0.8333, 0.6667, 0.1089], ["Ga", 0.8333, 0.1667, 0.1089], ["N", 0.1667, 0.6667, 0.1223], ["N", 0.3333, 1.0, 0.1223], ["N", 0.1667, 0.1667, 0.1223], ["N", 0.3333, 0.5, 0.1223], ["N", 0.5, 0.8333, 0.1223], ["N", 0.5, 0.3333, 0.1223], ["N", 0.6667, 0.6667, 0.1223], ["N", 0.8333, 1.0, 0.1223], ["N", 0.6667, 0.1667, 0.1223], ["N", 0.8333, 0.5, 0.1223], ["N", 0.0, 0.8333, 0.1223], ["N", 1.0, 0.3333, 0.1223], ["Ga", 0.1667, 0.6667, 0.1634], ["Ga", 0.3333, 1.0, 0.1634], ["Ga", 0.1667, 0.1667, 0.1634], ["Ga", 0.3333, 0.5, 0.1634], ["Ga", 0.5, 0.8333, 0.1634], ["Ga", 0.5, 0.3333, 0.1634], ["Ga", 0.6667, 0.6667, 0.1634], ["Ga", 0.8333, 1.0, 0.1634], ["Ga", 0.6667, 0.1667, 0.1634], ["Ga", 0.8333, 0.5, 0.1634], ["Ga", 0.0, 0.8333, 0.1634], ["Ga", 1.0, 0.3333, 0.1634], ["N", 0.0, 0.5, 0.1768], ["N", 0.1667, 0.8333, 0.1768], ["N", 0.0, 0.0, 0.1768], ["N", 0.1667, 0.3333, 0.1768], ["N", 0.3333, 0.6667, 0.1768], ["N", 0.3333, 0.1667, 0.1768], ["N", 0.5, 0.5, 0.1768], ["N", 0.6667, 0.8333, 0.1768], ["N", 0.5, 0.0, 0.1768], ["N", 0.6667, 0.3333, 0.1768], ["N", 0.8333, 0.6667, 0.1768], ["N", 0.8333, 0.1667, 0.1768], ["Ga", 0.0, 0.5, 0.2178], ["Ga", 0.1667, 0.8333, 0.2178], ["Ga", 0.0, 0.0, 0.2178], ["Ga", 0.1667, 0.3333, 0.2178], ["Ga", 0.3333, 0.6667, 0.2178], ["Ga", 0.3333, 0.1667, 0.2178], ["Ga", 0.5, 0.5, 0.2178], ["Ga", 0.6667, 0.8333, 0.2178], ["Ga", 0.5, 0.0, 0.2178], ["Ga", 0.6667, 0.3333, 0.2178], ["Ga", 0.8333, 0.6667, 0.2178], ["Ga", 0.8333, 0.1667, 0.2178], ["N", 0.1667, 0.6667, 0.2313], ["N", 0.3333, 1.0, 0.2313], ["N", 0.1667, 0.1667, 0.2313], ["N", 0.3333, 0.5, 0.2313], ["N", 0.5, 0.8333, 0.2313], ["N", 0.5, 0.3333, 0.2313], ["N", 0.6667, 0.6667, 0.2313], ["N", 0.8333, 1.0, 0.2313], ["N", 0.6667, 0.1667, 0.2313], ["N", 0.8333, 0.5, 0.2313], ["N", 0.0, 0.8333, 0.2313], ["N", 1.0, 0.3333, 0.2313], ["H", 0.3333, 1.0, 0.2526], ["H", 0.1667, 0.1667, 0.2526], ["H", 0.3333, 0.5, 0.2526], ["H", 0.5, 0.8333, 0.2526], ["H", 0.6667, 0.6667, 0.2526], ["H", 0.6667, 0.1667, 0.2526], ["H", 0.8333, 0.5, 0.2526], ["H", 0.0, 0.8333, 0.2526], ["H", 1.0, 0.3333, 0.2526], ["O", 0.5231, 0.2732, 0.872], ["O", 0.7811, 0.8388, 0.7832], ["N", 0.0969, 0.489, 0.7241], ["O", 0.2216, 0.8564, 0.9616], ["O", 0.3178, 0.1264, 0.6249], ["Al", 0.6858, 0.7845, 0.8706], ["O", 0.7521, 0.5529, 0.9065], ["O", 0.8864, 0.4142, 0.9183], ["O", 0.1401, 0.2992, 0.9156], ["O", 0.088, 0.3151, 0.8198], ["O", 0.5104, 0.0289, 0.627], ["Al", 0.0303, 0.4221, 0.8359], ["Al", 0.7841, 0.6593, 0.7], ["N", 0.6877, 0.357, 0.9561], ["O", 0.6904, 0.855, 0.8363], ["Al", 0.4519, 0.7271, 0.6503], ["O", 0.6453, 0.3974, 0.825], ["Al", 0.2535, 0.3183, 0.8207], ["Sn", 0.8757, 0.8592, 0.8207], ["Al", 0.2405, 0.6907, 0.7959], ["N", 0.8634, 0.1678, 0.9565], ["O", 0.1249, 0.6053, 0.8254], ["O", 0.1521, 0.2724, 0.6265], ["N", 0.6151, 0.1599, 0.743], ["O", 0.3197, 0.1163, 0.7679], ["Al", 0.5103, 0.3466, 0.9482], ["Al", 0.4867, 0.6626, 0.9493], ["Al", 0.4793, 0.6613, 0.7145], ["Al", 0.2152, 0.8529, 0.8984], ["Al", 0.2419, 0.0232, 0.9485], ["O", 0.0647, 0.4004, 0.8723], ["O", 0.8793, 0.67, 0.7636], ["Al", 0.0441, 0.7741, 0.7823], ["Al", 0.8688, 0.8205, 0.755], ["N", 0.8706, 0.8238, 0.8667], ["O", 0.1606, 0.6566, 0.913], ["Sn", 0.5638, 0.9361, 0.8219], ["O", 0.8491, 0.3669, 0.8355], ["O", 0.349, 0.2254, 0.8164], ["Sn", 0.1501, 0.6349, 0.6527], ["Al", 0.3275, 0.1715, 0.6947], ["Al", 0.6536, 0.0138, 0.6441], ["N", 0.1464, 0.8049, 0.6296], ["N", 0.6485, 0.505, 0.6742], ["O", 0.815, 0.3524, 0.6786], ["O", 0.295, 0.3765, 0.8576], ["N", 0.1341, 0.2452, 0.7635], ["O", 0.3232, 0.2846, 0.6684], ["Al", 0.1896, 0.424, 0.7501], ["O", 0.3047, 0.6286, 0.6263], ["Al", 0.5796, 0.4443, 0.889], ["O", 0.1832, 0.3166, 0.963], ["Al", 0.7724, 0.4937, 0.7565], ["Al", 0.5105, 0.465, 0.7376], ["Sn", 0.2217, 0.7052, 0.7277], ["N", 0.8064, 0.505, 0.7186], ["N", 0.9099, 0.9946, 0.9201], ["Al", 0.6567, 0.3756, 0.6971], ["O", 0.3827, 0.1775, 0.9643], ["O", 0.0533, 0.9268, 0.7648], ["Al", 0.9484, 0.8635, 0.9405], ["O", 0.6341, 0.6361, 0.7224], ["Al", 0.411, 0.6044, 0.7828], ["Al", 0.1852, 0.6832, 0.9495], ["Al", 0.0903, 0.7403, 0.8394], ["O", 0.799, 0.1715, 0.6288], ["O", 0.2237, 0.5359, 0.7805], ["Al", 0.0044, 0.1726, 0.7924], ["Al", 0.0296, 0.1651, 0.9429], ["Al", 0.8249, 0.4897, 0.8146], ["N", 0.4438, 0.6084, 0.6777], ["Sn", 0.3288, 0.9714, 0.6495], ["O", 0.3606, 0.8147, 0.6643], ["O", 0.1914, 0.8751, 0.8086], ["O", 0.2987, 0.038, 0.9131], ["Al", 0.0624, 0.8995, 0.6999], ["Al", 0.6921, 0.5192, 0.6379], ["Al", 0.4171, 0.7212, 0.8947], ["Al", 0.9867, 0.8192, 0.6404], ["N", 0.4318, 0.7738, 0.7984], ["N", 0.0317, 0.8262, 0.9111], ["Al", 0.6386, 0.2348, 0.8395], ["N", 0.4256, 0.3433, 0.9141], ["O", 0.4273, 0.0821, 0.6857], ["Al", 0.7342, 0.9691, 0.9286], ["Al", 0.9378, 0.4604, 0.7058], ["O", 0.9845, 0.4716, 0.6263], ["Al", 0.489, 0.2214, 0.751], ["N", 0.93, 0.6889, 0.8167], ["O", 0.0134, 0.5667, 0.9628], ["O", 0.8524, 0.6905, 0.9585], ["N", 0.0779, 0.0183, 0.9614], ["Al", 0.4609, 0.4636, 0.664], ["Al", 0.8311, 0.3364, 0.642], ["Al", 0.1487, 0.2946, 0.8795], ["Al", 0.5656, 0.9892, 0.8903], ["O", 0.6034, 0.1423, 0.8047], ["Al", 0.3493, 0.1861, 0.8903], ["O", 0.6391, 0.8302, 0.9582], ["Sn", 0.5371, 0.0083, 0.7116], ["O", 0.1898, 0.869, 0.8635], ["O", 0.8361, 0.6717, 0.6236], ["Al", 0.509, 0.3839, 0.8035], ["N", 0.5787, 0.4055, 0.7674], ["N", 0.6143, 0.8467, 0.8987], ["N", 0.4835, 0.4986, 0.9607], ["O", 0.7016, 0.3693, 0.626], ["N", 0.5933, 0.062, 0.8556], ["O", 0.1589, 0.7246, 0.7669], ["O", 0.9779, 0.605, 0.8706], ["O", 0.671, 0.0965, 0.9184], ["Al", 0.0238, 0.5089, 0.894], ["Al", 0.1648, 0.1043, 0.7521], ["Al", 0.7773, 0.2543, 0.9373], ["O", 0.8204, 0.403, 0.7807], ["O", 0.8401, 0.1457, 0.7851], ["O", 0.9299, 0.7653, 0.6746], ["O", 0.1732, 0.0147, 0.669], ["N", 0.4359, 0.8021, 0.7246], ["N", 0.4783, 0.3039, 0.7167], ["O", 0.3885, 0.8658, 0.9007], ["Al", 0.4329, 0.5488, 0.8477], ["O", 0.3829, 0.5837, 0.9188], ["Al", 0.7286, 0.2061, 0.7766], ["O", 0.5242, 0.4926, 0.6268], ["Al", 0.0068, 0.9638, 0.89], ["N", 0.6173, 0.8433, 0.6308], ["Al", 0.8365, 0.5278, 0.9403], ["Al", 0.8984, 0.6922, 0.8865], ["O", 0.1499, 0.8071, 0.7072], ["O", 0.0186, 0.984, 0.627], ["Al", 0.3103, 0.4035, 0.9336], ["O", 0.6602, 0.031, 0.6802], ["N", 0.4248, 0.4915, 0.8106], ["O", 0.1584, 0.1303, 0.8799], ["O", 0.3337, 0.6746, 0.964], ["Al", 0.1873, 0.1516, 0.6428], ["O", 0.3931, 0.6702, 0.8602], ["N", 0.3895, 0.5299, 0.7445], ["O", 0.893, 0.8342, 0.7187], ["N", 0.0573, 0.0557, 0.8134], ["O", 0.5842, 0.5853, 0.8685], ["Al", 0.2263, 0.0511, 0.8036], ["O", 0.1754, 0.0765, 0.7167]]}, "structure_after_r2scan": {"lattice_angstrom": [[9.567, 5.524, 0.0], [-9.567, 5.524, 0.0], [0.0, 0.0, 47.692]], "sites_fractional": [["Ga", 0.9974, 0.4949, 0.586], ["Ga", 0.16, 0.8252, 0.5885], ["Ga", 0.9974, 0.997, 0.5884], ["Ga", 0.1614, 0.3216, 0.59], ["Ga", 0.3297, 0.6595, 0.5862], ["Ga", 0.3291, 0.1578, 0.5871], ["Ga", 0.494, 0.4939, 0.5884], ["Ga", 0.656, 0.8303, 0.5938], ["Ga", 0.4957, 0.9966, 0.5883], ["Ga", 0.6661, 0.3302, 0.5876], ["Ga", 0.8284, 0.6646, 0.5851], ["Ga", 0.8293, 0.1621, 0.5892], ["N", 0.1629, 0.6615, 0.5742], ["N", 0.3281, 0.9905, 0.5745], ["N", 0.164, 0.1591, 0.5737], ["N", 0.3274, 0.4903, 0.575], ["N", 0.4946, 0.83, 0.5748], ["N", 0.4979, 0.3277, 0.5752], ["N", 0.6592, 0.6658, 0.5756], ["N", 0.8272, 0.9945, 0.5769], ["N", 0.6639, 0.1634, 0.5748], ["N", 0.8314, 0.4973, 0.5737], ["N", 0.9973, 0.8301, 0.5741], ["N", 0.9963, 0.3262, 0.5752], ["Ga", 0.1666, 0.6668, 0.5335], ["Ga", 0.3329, 0.9985, 0.5339], ["Ga", 0.1662, 0.1658, 0.5337], ["Ga", 0.3323, 0.4978, 0.5341], ["Ga", 0.5004, 0.8335, 0.5343], ["Ga", 0.4998, 0.3328, 0.5341], ["Ga", 0.6647, 0.6678, 0.5346], ["Ga", 0.8318, 0.9986, 0.5352], ["Ga", 0.6665, 0.1662, 0.534], ["Ga", 0.8331, 0.4997, 0.5332], ["Ga", 0.0005, 0.8339, 0.5336], ["Ga", 0.9998, 0.3315, 0.5342], ["N", 0.0, 0.5, 0.5204], ["N", 0.1667, 0.8333, 0.5204], ["N", 0.0, 0.0, 0.5204], ["N", 0.1667, 0.3333, 0.5204], ["N", 0.3333, 0.6667, 0.5204], ["N", 0.3333, 0.1667, 0.5204], ["N", 0.5, 0.5, 0.5204], ["N", 0.6667, 0.8333, 0.5204], ["N", 0.5, 0.0, 0.5204], ["N", 0.6667, 0.3333, 0.5204], ["N", 0.8333, 0.6667, 0.5204], ["N", 0.8333, 0.1667, 0.5204], ["Ga", 0.0, 0.5, 0.4794], ["Ga", 0.1667, 0.8333, 0.4794], ["Ga", 0.0, 0.0, 0.4794], ["Ga", 0.1667, 0.3333, 0.4794], ["Ga", 0.3333, 0.6667, 0.4794], ["Ga", 0.3333, 0.1667, 0.4794], ["Ga", 0.5, 0.5, 0.4794], ["Ga", 0.6667, 0.8333, 0.4794], ["Ga", 0.5, 0.0, 0.4794], ["Ga", 0.6667, 0.3333, 0.4794], ["Ga", 0.8333, 0.6667, 0.4794], ["Ga", 0.8333, 0.1667, 0.4794], ["N", 0.1667, 0.6667, 0.466], ["N", 0.3333, 1.0, 0.466], ["N", 0.1667, 0.1667, 0.466], ["N", 0.3333, 0.5, 0.466], ["N", 0.5, 0.8333, 0.466], ["N", 0.5, 0.3333, 0.466], ["N", 0.6667, 0.6667, 0.466], ["N", 0.8333, 1.0, 0.466], ["N", 0.6667, 0.1667, 0.466], ["N", 0.8333, 0.5, 0.466], ["N", 0.0, 0.8333, 0.466], ["N", 1.0, 0.3333, 0.466], ["Ga", 0.1667, 0.6667, 0.4249], ["Ga", 0.3333, 1.0, 0.4249], ["Ga", 0.1667, 0.1667, 0.4249], ["Ga", 0.3333, 0.5, 0.4249], ["Ga", 0.5, 0.8333, 0.4249], ["Ga", 0.5, 0.3333, 0.4249], ["Ga", 0.6667, 0.6667, 0.4249], ["Ga", 0.8333, 1.0, 0.4249], ["Ga", 0.6667, 0.1667, 0.4249], ["Ga", 0.8333, 0.5, 0.4249], ["Ga", 0.0, 0.8333, 0.4249], ["Ga", 1.0, 0.3333, 0.4249], ["N", 0.0, 0.5, 0.4115], ["N", 0.1667, 0.8333, 0.4115], ["N", 0.0, 0.0, 0.4115], ["N", 0.1667, 0.3333, 0.4115], ["N", 0.3333, 0.6667, 0.4115], ["N", 0.3333, 0.1667, 0.4115], ["N", 0.5, 0.5, 0.4115], ["N", 0.6667, 0.8333, 0.4115], ["N", 0.5, 0.0, 0.4115], ["N", 0.6667, 0.3333, 0.4115], ["N", 0.8333, 0.6667, 0.4115], ["N", 0.8333, 0.1667, 0.4115], ["Ga", 0.0, 0.5, 0.3705], ["Ga", 0.1667, 0.8333, 0.3705], ["Ga", 0.0, 0.0, 0.3705], ["Ga", 0.1667, 0.3333, 0.3705], ["Ga", 0.3333, 0.6667, 0.3705], ["Ga", 0.3333, 0.1667, 0.3705], ["Ga", 0.5, 0.5, 0.3705], ["Ga", 0.6667, 0.8333, 0.3705], ["Ga", 0.5, 0.0, 0.3705], ["Ga", 0.6667, 0.3333, 0.3705], ["Ga", 0.8333, 0.6667, 0.3705], ["Ga", 0.8333, 0.1667, 0.3705], ["N", 0.1667, 0.6667, 0.3571], ["N", 0.3333, 1.0, 0.3571], ["N", 0.1667, 0.1667, 0.3571], ["N", 0.3333, 0.5, 0.3571], ["N", 0.5, 0.8333, 0.3571], ["N", 0.5, 0.3333, 0.3571], ["N", 0.6667, 0.6667, 0.3571], ["N", 0.8333, 1.0, 0.3571], ["N", 0.6667, 0.1667, 0.3571], ["N", 0.8333, 0.5, 0.3571], ["N", 0.0, 0.8333, 0.3571], ["N", 1.0, 0.3333, 0.3571], ["H", 0.3333, 1.0, 0.3357], ["H", 0.1667, 0.1667, 0.3357], ["H", 0.3333, 0.5, 0.3357], ["H", 0.5, 0.8333, 0.3357], ["H", 0.6667, 0.6667, 0.3357], ["H", 0.6667, 0.1667, 0.3357], ["H", 0.8333, 0.5, 0.3357], ["H", 0.0, 0.8333, 0.3357], ["H", 1.0, 0.3333, 0.3357], ["Ga", 0.0009, 0.5075, 0.0], ["Ga", 0.1709, 0.8375, 0.0008], ["Ga", 0.0168, 0.008, 0.9992], ["Ga", 0.1727, 0.3389, 0.0006], ["Ga", 0.3338, 0.6705, 0.0028], ["Ga", 0.3405, 0.1772, 0.0026], ["Ga", 0.5002, 0.5064, 0.9994], ["Ga", 0.6724, 0.8411, 0.9983], ["Ga", 0.5039, 0.0058, 0.0068], ["Ga", 0.6713, 0.3408, 0.9972], ["Ga", 0.8367, 0.6731, 0.9986], ["Ga", 0.8439, 0.1716, 0.9959], ["N", 0.1691, 0.6723, 0.0145], ["N", 0.3363, 0.0051, 0.0145], ["N", 0.1741, 0.1741, 0.0153], ["N", 0.3355, 0.5059, 0.0148], ["N", 0.5053, 0.8387, 0.0138], ["N", 0.5084, 0.3426, 0.0137], ["N", 0.6705, 0.6743, 0.0124], ["N", 0.8418, 0.0039, 0.0117], ["N", 0.6737, 0.1731, 0.0118], ["N", 0.8336, 0.5053, 0.013], ["N", 0.0042, 0.8351, 0.0134], ["N", 0.0036, 0.3405, 0.0126], ["Ga", 0.1661, 0.6668, 0.055], ["Ga", 0.332, 0.0003, 0.0556], ["Ga", 0.1668, 0.1674, 0.0551], ["Ga", 0.3333, 0.4994, 0.0549], ["Ga", 0.5013, 0.8326, 0.0553], ["Ga", 0.5021, 0.3355, 0.0543], ["Ga", 0.6675, 0.6676, 0.0536], ["Ga", 0.8347, 0.0007, 0.0531], ["Ga", 0.6706, 0.1705, 0.0541], ["Ga", 0.8331, 0.501, 0.0538], ["Ga", 0.9996, 0.8332, 0.0542], ["Ga", 0.0005, 0.3343, 0.0536], ["N", 0.0, 0.5, 0.0679], ["N", 0.1667, 0.8333, 0.0679], ["N", 0.0, 0.0, 0.0679], ["N", 0.1667, 0.3333, 0.0679], ["N", 0.3333, 0.6667, 0.0679], ["N", 0.3333, 0.1667, 0.0679], ["N", 0.5, 0.5, 0.0679], ["N", 0.6667, 0.8333, 0.0679], ["N", 0.5, 0.0, 0.0679], ["N", 0.6667, 0.3333, 0.0679], ["N", 0.8333, 0.6667, 0.0679], ["N", 0.8333, 0.1667, 0.0679], ["Ga", 0.0, 0.5, 0.1089], ["Ga", 0.1667, 0.8333, 0.1089], ["Ga", 0.0, 0.0, 0.1089], ["Ga", 0.1667, 0.3333, 0.1089], ["Ga", 0.3333, 0.6667, 0.1089], ["Ga", 0.3333, 0.1667, 0.1089], ["Ga", 0.5, 0.5, 0.1089], ["Ga", 0.6667, 0.8333, 0.1089], ["Ga", 0.5, 0.0, 0.1089], ["Ga", 0.6667, 0.3333, 0.1089], ["Ga", 0.8333, 0.6667, 0.1089], ["Ga", 0.8333, 0.1667, 0.1089], ["N", 0.1667, 0.6667, 0.1223], ["N", 0.3333, 1.0, 0.1223], ["N", 0.1667, 0.1667, 0.1223], ["N", 0.3333, 0.5, 0.1223], ["N", 0.5, 0.8333, 0.1223], ["N", 0.5, 0.3333, 0.1223], ["N", 0.6667, 0.6667, 0.1223], ["N", 0.8333, 1.0, 0.1223], ["N", 0.6667, 0.1667, 0.1223], ["N", 0.8333, 0.5, 0.1223], ["N", 0.0, 0.8333, 0.1223], ["N", 1.0, 0.3333, 0.1223], ["Ga", 0.1667, 0.6667, 0.1634], ["Ga", 0.3333, 1.0, 0.1634], ["Ga", 0.1667, 0.1667, 0.1634], ["Ga", 0.3333, 0.5, 0.1634], ["Ga", 0.5, 0.8333, 0.1634], ["Ga", 0.5, 0.3333, 0.1634], ["Ga", 0.6667, 0.6667, 0.1634], ["Ga", 0.8333, 1.0, 0.1634], ["Ga", 0.6667, 0.1667, 0.1634], ["Ga", 0.8333, 0.5, 0.1634], ["Ga", 0.0, 0.8333, 0.1634], ["Ga", 1.0, 0.3333, 0.1634], ["N", 0.0, 0.5, 0.1768], ["N", 0.1667, 0.8333, 0.1768], ["N", 0.0, 0.0, 0.1768], ["N", 0.1667, 0.3333, 0.1768], ["N", 0.3333, 0.6667, 0.1768], ["N", 0.3333, 0.1667, 0.1768], ["N", 0.5, 0.5, 0.1768], ["N", 0.6667, 0.8333, 0.1768], ["N", 0.5, 0.0, 0.1768], ["N", 0.6667, 0.3333, 0.1768], ["N", 0.8333, 0.6667, 0.1768], ["N", 0.8333, 0.1667, 0.1768], ["Ga", 0.0, 0.5, 0.2178], ["Ga", 0.1667, 0.8333, 0.2178], ["Ga", 0.0, 0.0, 0.2178], ["Ga", 0.1667, 0.3333, 0.2178], ["Ga", 0.3333, 0.6667, 0.2178], ["Ga", 0.3333, 0.1667, 0.2178], ["Ga", 0.5, 0.5, 0.2178], ["Ga", 0.6667, 0.8333, 0.2178], ["Ga", 0.5, 0.0, 0.2178], ["Ga", 0.6667, 0.3333, 0.2178], ["Ga", 0.8333, 0.6667, 0.2178], ["Ga", 0.8333, 0.1667, 0.2178], ["N", 0.1667, 0.6667, 0.2313], ["N", 0.3333, 1.0, 0.2313], ["N", 0.1667, 0.1667, 0.2313], ["N", 0.3333, 0.5, 0.2313], ["N", 0.5, 0.8333, 0.2313], ["N", 0.5, 0.3333, 0.2313], ["N", 0.6667, 0.6667, 0.2313], ["N", 0.8333, 1.0, 0.2313], ["N", 0.6667, 0.1667, 0.2313], ["N", 0.8333, 0.5, 0.2313], ["N", 0.0, 0.8333, 0.2313], ["N", 1.0, 0.3333, 0.2313], ["H", 0.3333, 1.0, 0.2526], ["H", 0.1667, 0.1667, 0.2526], ["H", 0.3333, 0.5, 0.2526], ["H", 0.5, 0.8333, 0.2526], ["H", 0.6667, 0.6667, 0.2526], ["H", 0.6667, 0.1667, 0.2526], ["H", 0.8333, 0.5, 0.2526], ["H", 0.0, 0.8333, 0.2526], ["H", 1.0, 0.3333, 0.2526], ["O", 0.5047, 0.2676, 0.8723], ["O", 0.7419, 0.8076, 0.7828], ["N", 0.0812, 0.4863, 0.7261], ["O", 0.2134, 0.8559, 0.9615], ["O", 0.3083, 0.1234, 0.6251], ["Al", 0.6678, 0.7803, 0.8716], ["O", 0.7342, 0.5477, 0.9071], ["O", 0.8743, 0.4127, 0.9189], ["O", 0.1266, 0.2963, 0.9157], ["O", 0.0641, 0.3051, 0.8208], ["O", 0.5022, 0.0279, 0.6274], ["Al", 0.006, 0.4135, 0.8365], ["Al", 0.7614, 0.6449, 0.7001], ["N", 0.677, 0.3552, 0.9565], ["O", 0.6649, 0.8444, 0.837], ["Al", 0.4535, 0.7271, 0.6503], ["O", 0.621, 0.3888, 0.8261], ["Al", 0.2377, 0.3288, 0.8208], ["Sn", 0.8437, 0.8414, 0.8203], ["Al", 0.2186, 0.6833, 0.797], ["N", 0.8549, 0.1674, 0.9569], ["O", 0.1007, 0.5974, 0.8261], ["O", 0.1449, 0.2705, 0.6261], ["N", 0.5853, 0.1486, 0.7447], ["O", 0.2861, 0.1022, 0.7691], ["Al", 0.4994, 0.3455, 0.948], ["Al", 0.4802, 0.6641, 0.9481], ["Al", 0.4575, 0.6512, 0.7148], ["Al", 0.1989, 0.8498, 0.8982], ["Al", 0.2315, 0.022, 0.9484], ["O", 0.0436, 0.3939, 0.8728], ["O", 0.8574, 0.6532, 0.7628], ["Al", 0.0186, 0.7637, 0.7827], ["Al", 0.8369, 0.7988, 0.7548], ["N", 0.8512, 0.8178, 0.8672], ["O", 0.1473, 0.6523, 0.9126], ["Sn", 0.5399, 0.9296, 0.8234], ["O", 0.8251, 0.3581, 0.8367], ["O", 0.3175, 0.2216, 0.8169], ["Sn", 0.1597, 0.6416, 0.6476], ["Al", 0.2979, 0.1584, 0.6957], ["Al", 0.6488, 0.0173, 0.6445], ["N", 0.1393, 0.8039, 0.6294], ["N", 0.6274, 0.4903, 0.6748], ["O", 0.8733, 0.377, 0.6762], ["O", 0.2771, 0.3804, 0.8579], ["N", 0.1064, 0.2352, 0.7641], ["O", 0.3051, 0.2752, 0.6687], ["Al", 0.1686, 0.4178, 0.7519], ["O", 0.3111, 0.6327, 0.6247], ["Al", 0.5623, 0.4401, 0.889], ["O", 0.1746, 0.3145, 0.963], ["Al", 0.7441, 0.4759, 0.7575], ["Al", 0.4804, 0.4544, 0.7402], ["Sn", 0.2053, 0.6995, 0.7294], ["N", 0.7746, 0.4763, 0.7193], ["N", 0.8971, 0.9927, 0.92], ["Al", 0.6089, 0.3638, 0.7011], ["O", 0.3729, 0.1761, 0.9641], ["O", 0.0196, 0.9121, 0.7647], ["Al", 0.9366, 0.8622, 0.9403], ["O", 0.6096, 0.6185, 0.7227], ["Al", 0.3946, 0.6055, 0.7837], ["Al", 0.178, 0.683, 0.949], ["Al", 0.066, 0.7338, 0.8396], ["O", 0.7968, 0.172, 0.6286], ["O", 0.204, 0.5281, 0.7826], ["Al", 0.9777, 0.163, 0.7934], ["Al", 0.0182, 0.1624, 0.9427], ["Al", 0.7996, 0.479, 0.8154], ["N", 0.426, 0.5999, 0.6774], ["Sn", 0.3212, 0.9741, 0.6499], ["O", 0.3468, 0.8069, 0.6634], ["O", 0.1614, 0.8686, 0.8093], ["O", 0.2818, 0.0352, 0.9129], ["Al", 0.0388, 0.8835, 0.7005], ["Al", 0.6837, 0.5113, 0.6389], ["Al", 0.3972, 0.7177, 0.8955], ["Al", 0.9765, 0.815, 0.6411], ["N", 0.4101, 0.7721, 0.7986], ["N", 0.0165, 0.8221, 0.9109], ["Al", 0.6149, 0.2267, 0.8411], ["N", 0.4105, 0.3392, 0.9143], ["O", 0.4095, 0.0783, 0.6869], ["Al", 0.722, 0.9658, 0.9291], ["Al", 0.919, 0.4477, 0.7089], ["O", 0.998, 0.4791, 0.6255], ["Al", 0.4564, 0.2071, 0.7531], ["N", 0.9032, 0.6776, 0.8169], ["O", 0.0089, 0.5662, 0.9631], ["O", 0.8446, 0.6888, 0.9588], ["N", 0.0677, 0.0172, 0.9611], ["Al", 0.4429, 0.4545, 0.6635], ["Al", 0.8428, 0.3412, 0.6416], ["Al", 0.1314, 0.2919, 0.8795], ["Al", 0.5497, 0.9854, 0.8918], ["O", 0.5754, 0.1325, 0.8064], ["Al", 0.3323, 0.1826, 0.8904], ["O", 0.6329, 0.8292, 0.9589], ["Sn", 0.5194, 0.0032, 0.713], ["O", 0.1728, 0.8614, 0.8633], ["O", 0.8273, 0.666, 0.6242], ["Al", 0.4858, 0.3778, 0.8049], ["N", 0.552, 0.3932, 0.7688], ["N", 0.5965, 0.8404, 0.9004], ["N", 0.4766, 0.4997, 0.9603], ["O", 0.7088, 0.3711, 0.6265], ["N", 0.5761, 0.056, 0.8571], ["O", 0.1403, 0.7207, 0.7679], ["O", 0.9577, 0.5999, 0.8711], ["O", 0.6571, 0.0927, 0.9198], ["Al", 0.0083, 0.5065, 0.894], ["Al", 0.1327, 0.091, 0.7526], ["Al", 0.7669, 0.2522, 0.9379], ["O", 0.7941, 0.3891, 0.782], ["O", 0.8105, 0.1316, 0.787], ["O", 0.9119, 0.7529, 0.6746], ["O", 0.1577, 0.0046, 0.669], ["N", 0.4177, 0.796, 0.7238], ["N", 0.4383, 0.2908, 0.7194], ["O", 0.3723, 0.8639, 0.9023], ["Al", 0.4177, 0.5513, 0.8483], ["O", 0.3661, 0.579, 0.919], ["Al", 0.6995, 0.1931, 0.7783], ["O", 0.5165, 0.4863, 0.6269], ["Al", 0.99, 0.9603, 0.8895], ["N", 0.6173, 0.8476, 0.6316], ["Al", 0.8231, 0.5257, 0.9402], ["Al", 0.8793, 0.6876, 0.8869], ["O", 0.1259, 0.7878, 0.7062], ["O", 0.0103, 0.9795, 0.6268], ["Al", 0.2972, 0.4011, 0.9335], ["O", 0.6424, 0.0339, 0.6807], ["N", 0.4101, 0.4935, 0.8114], ["O", 0.1425, 0.1279, 0.8794], ["O", 0.3288, 0.6783, 0.9637], ["Al", 0.1745, 0.1463, 0.6426], ["O", 0.3777, 0.6728, 0.8608], ["N", 0.3674, 0.5275, 0.7457], ["O", 0.8672, 0.8163, 0.7185], ["N", 0.0209, 0.0371, 0.8128], ["O", 0.5659, 0.5818, 0.8694], ["Al", 0.1962, 0.0444, 0.8049], ["O", 0.1452, 0.0588, 0.7171]]}, "definitions": "The barrier for holes is the channel's valence edge less the insulator's, and that for electrons is the insulator's conduction edge less the channel's. By our own rule, the glass's valence edge passes over one filled level for every 20 anions, which in oxides usually puts it 0.2 to 0.7 eV under the highest, and with nitrogen can put it further. Its conduction edge passes over up to as many empty levels that are spread over fewer than ten atoms.", "run_times": ["r²SCAN and HSE06 on the channel's crystal (4 atoms): 11 s on 16 vCPUs (Intel Xeon).", "melt, quench and vibrations of the glass with PET-MAD, 6 runs (122 atoms): 2,709 to 3,276 s each on 4 vCPUs (AMD EPYC).", "r²SCAN relaxation of the glass in the DFT code, with no result: 1,036 s on 16 vCPUs (AMD EPYC).", "r²SCAN relaxation of the glass in the DFT code, 5 runs (122 atoms): 133 to 293 s each on 16 vCPUs (AMD EPYC, Intel Xeon).", "levels of the glass in the DFT code, once with HSE06 and twice with dielectric-dependent PBE0, 5 runs (122 atoms): 139 to 226 s each on 16 vCPUs (AMD EPYC).", "melt and quench of the insulator on the channel with PET-MAD, 10 runs (312 atoms): 953 to 3,172 s each on 16 vCPUs (AMD EPYC, Intel Xeon).", "r²SCAN relaxation of the stack in the DFT code, 10 runs (402 atoms): 308 to 864 s each on 16 vCPUs (AMD EPYC, Intel Xeon)."]}